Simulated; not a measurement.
{"series": "MoO2(acac)2* → MoO2(acac)* + acac* (acac is acetylacetonate, C5H7O2), on the clean faces of conductors", "what_changes": "the face", "about": "These values are gathered from the members' own records, and the series may have further members that aren't given here. A pair of members is compared in the methods that have both. The methods disagree on it if two put it in opposite orders, each by more than any stated margin, and it's otherwise too close to tell if one is within that margin. Signs are counted likewise. A percentage is null where the mean size is within the margin. Agreement between methods doesn't show that they're right.", "quantities": [{"quantity": "the reaction's energy, in eV", "methods_and_checks": ["Plane-wave PAW DFT. rev-vdW-DF2 made the structures and vibrations, from starts that learned potentials proposed, and r²SCAN+rVV10, optB88-vdW and RPBE are single points on those structures. optB88-vdW is close kin to rev-vdW-DF2, so their agreement shows little, and RPBE has no dispersion, so it binds large fragments too weakly. A star marks what is adsorbed. Each fragment is alone in its cell on a clean face, where a film that grows is crowded and rough. Energies are electronic, with no zero-point energy unless they say so. Against 9 binding energies of H, O and small molecules on Ru, Rh and Ir, derived from measurements, the mean absolute error was 0.33 eV (29% of the mean size) in rev-vdW-DF2, 0.49 (43%) in r²SCAN+rVV10, 0.33 (29%) in optB88-vdW and 0.29 (25%) in RPBE. In rev-vdW-DF2, all of them were too strong. RPBE's error is mostly that of NH₃ and two alkanes, which it binds too weakly or not at all. In rev-vdW-DF2, 7 differences between them of over 0.2 eV (0.61 on average) were 25% off, and 100% had the right sign. So rev-vdW-DF2 missed our pass mark (0.2 eV and 25%, with differences under 50% off and 85% right in sign). Trends between faces are barely tested. No measured case had a halogen, a precursor or a large ligand, or was on Mo or a compound. In all 26 whole reactions that were checked against tabulated enthalpies (of metal halides, carbonyls and RuO₄), all four methods put the way from the gaseous precursor to the film too far uphill, by a mean 1.6 to 1.9 eV a molecule (47% to 57% of the mean size). Their spread doesn't show this error, and how it's shared among the steps is unknown."], "members": [{"member": "Mo(110)", "r²SCAN+rVV10": -1.7, "optB88-vdW": -1.32, "RPBE": -0.49}, {"member": "Mo(111)", "rev-vdW-DF2": -1.28, "r²SCAN+rVV10": -1.36, "optB88-vdW": -1.16, "RPBE": -0.98}, {"member": "Mo(321)", "rev-vdW-DF2": -1.91, "r²SCAN+rVV10": -2.15, "optB88-vdW": -1.71, "RPBE": -1.48}]}, {"quantity": "the barrier, as the rise from the reactants to the highest of them, the top and the products, in eV", "methods_and_checks": ["Plane-wave PAW DFT. rev-vdW-DF2 made the structures and vibrations, from starts that learned potentials proposed, and r²SCAN+rVV10, optB88-vdW and RPBE are single points on those structures. optB88-vdW is close kin to rev-vdW-DF2, so their agreement shows little, and RPBE has no dispersion, so it binds large fragments too weakly. A star marks what is adsorbed. Each fragment is alone in its cell on a clean face, where a film that grows is crowded and rough. Energies are electronic, with no zero-point energy unless they say so. Against 15 barriers of small molecules on Ru, Rh, Ir and NiAl, derived from measurements (three are those of functionals that match molecular beams, one of them RPBE), the mean absolute error was 0.41 eV (46% of the mean size) in rev-vdW-DF2, 0.50 (55%) in r²SCAN+rVV10, 0.35 (39%) in optB88-vdW and 0.16 (18%) in RPBE. On average rev-vdW-DF2 put the 7 from the gas 0.56 eV (77%) too low, the 5 splittings on the surface 0.29 eV (31%) too low and the 3 recombinations 0.28 eV (22%) too high. In rev-vdW-DF2, 29 differences between them of over 0.2 eV (0.87 on average) were 58% off, and 86% had the right sign. So rev-vdW-DF2 missed our pass mark (0.2 eV and 25%, with differences under 50% off and 85% right in sign). RPBE met it. Trends between faces are barely tested. No measured case had a halogen, a precursor or a large ligand, or was on Mo or a silicide. In all 26 whole reactions that were checked against tabulated enthalpies (of metal halides, carbonyls and RuO₄), all four methods put the way from the gaseous precursor to the film too far uphill, by a mean 1.6 to 1.9 eV a molecule (47% to 57% of the mean size). Their spread doesn't show this error, and how it's shared among the steps is unknown."], "members": [{"member": "Mo(110)", "note": "On a rigid slab the saddle has no imaginary mode, so its lowest one is left out of the rates. ", "r²SCAN+rVV10": 0.09, "RPBE": 0.23}, {"member": "Mo(111)", "note": "On the lowest proposed path DFT found no saddle, and its start relaxed straight to the products.", "rev-vdW-DF2": 0.2, "r²SCAN+rVV10": 0.17, "optB88-vdW": 0.17, "RPBE": 0.15}, {"member": "Mo(321)", "note": "On the lowest proposed path DFT found no saddle, and its start relaxed straight to the products. ", "r²SCAN+rVV10": 0.55, "optB88-vdW": 0.23, "RPBE": 0.0}]}]}